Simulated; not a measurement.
{"formula": "RaCuAmO2(BO3)", "space_group": "P4bm", "property": "relaxed structure and formation energy", "method": {"name": "r²SCAN+U (U = 3 eV on Cu)", "program": "dft", "known_error": "On oxides, oxysalts and halides of mono- and divalent Cu in our tests, each left out of the fit of its elements' energies, it missed measured formation enthalpies by 0.02 eV per atom on average."}, "notes": ["DFT took every step of the relaxation. No distortion of lower symmetry was looked for, except any that an order of spins or orbitals brings, so the crystal may be unstable against one.", "The values with spin–orbit coupling rest on a further run, with no atom moved and the spins started along c. All the others leave it out. With Pa to Cm we haven't tested the coupling's effect on the formation energy against measurement, and it can differ much between functionals and between programs.", "The hull is built from a list of measured and predicted phases of these elements, in the same method. Most of those were relaxed by a learned potential and then loosely by DFT, which in a few left the potential's cell as it was.", "The energies of the metals with a U, and of O₂, F₂ and Cl₂, each have a shift that is fitted to measured formation enthalpies.", "The density takes Am's mass number as 243.", "A label such as O1 counts that element's sites, in the structure's order.", "Our list of phases has no other structure of this formula, so none was compared.", "Nearly all the compounds of Am and Ra from which the hull is built are copies of like elements' compounds, so a missing competing phase is likelier than usual.", "A partly filled 5f shell has several states in r²SCAN, and a calculation can end in one that is up to 0.1 eV per atom above the lowest, with another gap and another ranking of the magnetic orders. In our tests against measurement, r²SCAN bound trivalent americium too weakly, by about 0.8 eV for each Am atom, and tetravalent by 0.4. So it can make americium divalent where it really isn't.", "The moments on americium are the spins alone, without the orbital moment. In trivalent americium, the usual kind, the orbital moment cancels the spin, so americium may really have no moment.", "Radium and americium have no stable isotopes, so this crystal is radioactive.", "Its two gaps alone don't show whether spin–orbit coupling has inverted the bands.", "With spin–orbit coupling a gap in r²SCAN+U is usually too narrow, unless the bands are inverted, so it needn't be nearer the real one than the gap without.", "r²SCAN+U can choose the wrong magnetic order, or give one to a crystal that really has none."], "caution": "Some of these results are doubtful; see the notes after them.", "values": {"formation_energy_eV_per_atom": -2.609, "energy_above_hull_meV_per_atom": 50, "band_gap_eV": 0.24, "gap_is_direct": false, "least_direct_gap_eV": 0.29, "density_g_per_cm3": 8.83, "volume_Å3_per_atom": 13.03, "magnetic_order": "antiferromagnetic", "kind_of_order_is_decided_in_this_method": true, "net_moment_μB_per_formula_unit": 0.0, "formation_energy_with_spin_orbit_eV_per_atom": -2.625, "band_gap_with_spin_orbit_eV": 0.06, "dimensions_of_bonding": 3, "is_polar": true, "nearest_neighbours_Å": {"B–O": 1.38, "Cu–O": 1.96, "Am–O": 2.47, "Ra–O": 2.82}, "neighbours": {"Ra": "12 O (4 at 2.82, 4 at 3.00 and 4 at 3.28 Å) [distorted RaO₁₂ cuboctahedron]", "Cu": "5 O (2 at 1.96, 2 at 1.98 and 1 at 2.64 Å) [CuO₄ square; 2 more O at 3.16 Å]", "Am": "8 O (4 at 2.47 and 4 at 2.48 Å)", "B": "3 O at 1.38 Å", "O1": "1 B at 1.38 Å, 1 Cu at 2.64 Å and 4 Ra at 2.82 Å", "O2": "1 B at 1.38 Å, 2 Am at 2.48 Å and 2 Ra at 3.28 Å", "O3": "2 Cu at 1.96 and 1.98 Å (174° apart), 2 Am at 2.47 Å and 2 Ra at 3.00 Å"}, "shortest_distances_of_other_pairs_Å": {"Cu–Am": 3.21, "Ra–B": 3.34, "Ra–Cu": 3.52, "Ra–Am": 3.77, "Ra–Ra": 3.93, "Cu–Cu": 3.93, "Am–Am": 3.93}, "lowest_mixture_of_other_formulas": [{"formula": "Ra2Cu(BO3)2", "space_group": "Pnma", "share_of_atoms": 0.611, "formation_energy_eV_per_atom": -2.61, "structure_is_by_analogy": true}, {"formula": "AmO2", "space_group": "Fm-3m", "share_of_atoms": 0.333, "formation_energy_eV_per_atom": -3.191}, {"formula": "Cu", "share_of_atoms": 0.056}], "energy_above_that_mixture_meV_per_atom": 50}, "structure": {"cell": {"a": 5.554, "c": 7.601}, "sites": [["Ra", "2a", 0, 0, 0], ["Cu", "2b", 0.5, 0, 0.2848], ["Am", "2a", 0, 0, 0.4958], ["B", "2b", 0.5, 0, 0.7557], ["O", "2b", 0.5, 0, 0.9379], ["O", "4c", 0.155, 0.655, 0.6689], ["O", "4c", 0.2513, 0.7513, 0.2987]], "relaxed_in": "r²SCAN+U (U = 3 eV on Cu)", "before_relaxation": {"source": "a guess, made by putting other elements into another crystal's structure, with its cell estimated from like compounds, by learned potentials and a fit to DFT's volumes", "space_group": "P4bm", "cell": {"a": 5.565, "c": 7.636}, "sites": [["Ra", "2a", 0, 0, 0], ["Cu", "2b", 0.5, 0, 0.2716], ["Am", "2a", 0, 0, 0.4923], ["B", "2b", 0.5, 0, 0.7515], ["O", "2b", 0.5, 0, 0.9337], ["O", "4c", 0.1552, 0.6552, 0.6637], ["O", "4c", 0.2524, 0.7524, 0.2866]]}}, "notes_on_the_results": {"notes": ["Through its 12 O, Ra shares faces with 4 Ra, 4 Cu and 2 Am, edges with 4 B, and corners with 4 Ra and 8 Am. Through its 5 O, Cu shares faces with 4 Ra, edges with 4 Am, and corners with 4 Cu (Cu–O–Cu 174°) and 1 B. Through its 8 O, Am shares faces with 2 Ra, edges with 4 Cu and 4 Am, and corners with 8 Ra and 4 B. Through its 3 O, B shares edges with 4 Ra, and corners with 1 Cu and 4 Am.", "The formation energy is relative to bcc Ra, Cu's fitted energy, distorted double hcp Am (antiferromagnetic in r²SCAN, unlike the real metal), α-rhombohedral B and O₂'s fitted energy.", "The relaxed crystal is itself among the listed phases, one built by analogy with a form of BaNdCuBO₅.", "The lowest calculated mixture of competing phases rests on the fitted energy of Cu, with which that metal's compounds are usually off by 0.1 eV for each of its atoms, and seldom by over 0.3. Alloys and other metal-rich compounds of Cu are left out in r²SCAN+U, and one of them might lower the mixture.", "Occupations of the d shells' natural orbitals, out of 1 for each spin, with U = 3 eV on Cu: Cu, majority 1.00 × 3, 0.98, 0.97 and minority 1.00 × 3, 0.98, 0.45.", "The electrons with a U may settle in several states, and this is the lowest that a search found in this cell.", "The band gap is indirect, from Z to M. The least direct gap lies at M. r²SCAN puts the filled 5f levels of americium too high and the empty ones too low, so the real gap may be much wider than r²SCAN's, as it was by 1.5 to 2 eV in our tests of three dioxides."]}, "run_times": {"relaxation_and_ground_state": ["r²SCAN+U single point, 10 runs (18 atoms, spin-polarised): from 54 s (24 k-points, light settings) to 3.0 min (180 k-points, light settings) on 4 vCPUs (Intel Xeon), summing to 18 min.", "r²SCAN+U single point, 11 runs (spin-polarised): from 59 s (36 atoms, 72 k-points, light settings) to 4.0 min (18 atoms, 392 k-points) on 16 vCPUs (Intel Xeon), summing to 21 min.", "r²SCAN+U search for the lowest filling of the orbitals, 2 runs (18 atoms, 18 k-points, spin-polarised, light settings): 77 s to 7.5 min each on 4 vCPUs (Intel Xeon).", "r²SCAN+U relaxation, 3 runs (18 atoms, spin-polarised): from 5.5 min (72 k-points, 8 steps) to 9.0 min (150 k-points, 12 steps) on 16 vCPUs (Intel Xeon), summing to 22 min.", "r²SCAN+U single point with band energies, 4 runs (18 atoms, spin-polarised): from 98 s (72 k-points, bands at 15 k-points) to 3.7 min (200 k-points, bands at 169 k-points) on 16 vCPUs (Intel Xeon), summing to 9.1 min.", "r²SCAN+U+SOC single point with band energies, 2 runs (18 atoms, 72 k-points): 6.7 min (bands at 15 k-points) and 91 min (with a search for the band edges over many further k-points) on 16 vCPUs (Intel Xeon).", "Together these used 42 vCPU-hours."]}}